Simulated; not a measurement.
{"formula": "Y3CuGe2", "space_group": "Pnma", "property": "Bader charges", "method": {"name": "r²SCAN, with Bader's analysis of the density", "program": "our DFT code", "known_error": "In our tests on over 100 crystals, our DFT code's and VASP's mean charges of an element differed by 0.01 e in the median, and by about 0.3 e at most, in perchlorates, where our DFT code's match a calculation with all the electrons."}, "notes": ["Sites are numbered by element in the order of the structure's list, and are given only where an element's atoms differ by 0.05 e or more.", "A Bader charge is not an oxidation state: in a salt it's usually smaller, and in an alloy it also counts how the atoms share the space.", "Our own script averages the atoms' charges, and gives any maximum of the density on a bond between two like atoms of a non-metal or metalloid to those atoms.", "Electrons between the atoms, as in an electride, count as an atom's unless the density has a maximum there."], "structure": {"cell": {"a": 11.349, "b": 4.187, "c": 11.515}, "sites": [["Y", "4c", 0.0607, 0.25, 0.1242], ["Y", "4c", 0.2117, 0.25, 0.8022], ["Y", "4c", 0.3773, 0.25, 0.0599], ["Cu", "4c", 0.133, 0.25, 0.3624], ["Ge", "4c", 0.3096, 0.25, 0.4943], ["Ge", "4c", 0.479, 0.25, 0.8158]], "relaxed_in": "r²SCAN", "starting_structure": "a calculated one from the Alexandria database"}, "values": {"mean_charges_e": {"Y": 1.58, "Cu": -1.02, "Ge": -1.86}, "charges_of_unlike_sites_e": {"Y1": 1.62, "Y2": 1.55, "Y3": 1.57, "Ge1": -1.99, "Ge2": -1.72}, "mean_basin_volumes_Å3": {"Y": 17.6, "Cu": 20.6, "Ge": 31.7}}, "ground_state": {"method": "r²SCAN", "program": "our DFT code", "energy_above_hull_meV_per_atom": 11, "magnetic_order": "none"}, "run_times": {"this_property": ["Our DFT code, r²SCAN single point with Bader charges (24 atoms, 162 k-points): 41 s on 16 vCPUs (Intel Xeon)."]}}